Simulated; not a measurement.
{"formula": "CaF2", "space_group": "Fm-3m", "property": "the optical frequencies, with the atoms that move in each", "method": {"name": "lattice dynamics at Γ, starting from the crystal as relaxed in r²SCAN+D4", "program": "our DFT code", "run_in": "r²SCAN+D4", "as_run": ["Our DFT code calculated the vibrations at Γ from displacements in r²SCAN+D4, for the relaxed crystal."], "in_general": "The harmonic frequencies at the zone centre of the primitive cell are calculated in the ground state's own method and magnetic order, for a metal or an insulator. They leave out the longitudinal shift, anharmonicity and the rest of the zone, so they can't show that a crystal is stable. Against 15 or more crystals' measurements, r²SCAN's and HSE06's highest frequency was typically 2 or 3% off, more if soft. Our DFT code gives the force constants, or VASP the forces on displaced atoms, from which our own scripts take them. The scripts impose the crystal's symmetry and the acoustic sum rule, and find the modes."}, "notes": ["Our DFT code calculated the vibrations at Γ from displacements in r²SCAN+D4, for the relaxed crystal."], "values": {"lowest_optical_vibration_at_Γ_in_cm⁻¹": 266, "highest_vibration_at_Γ_without_the_longitudinal_shift_in_cm⁻¹": 331}, "structure": {"cell": {"a": 5.429}, "sites": [["Ca", "4a", 0, 0, 0], ["F", "8c", 0.25, 0.25, 0.25]], "relaxed_in": "r²SCAN+D4", "starting_structure": "a measured one from the Crystallography Open Database"}, "notes_on_the_results": {"notes": ["Optical vibrations at Γ in cm⁻¹, each with the element that has the largest share of its kinetic energy: 266 (×3, 51% F), 331 (×3, 100% F). In a polar crystal these are the transverse frequencies.", "Each element's frequency in cm⁻¹, if one of its atoms moved in every primitive cell, all in step, with the other atoms held, as a root mean square over sites and directions: Ca 185 and F 270. That leaves out the forces between an atom and its own copies, the nearest 3.8 Å away, so an atom that moved alone could be far faster. The root mean square of all the frequencies at Γ, with the three acoustic ones as zero, is 245 cm⁻¹."]}, "run_times": {"this_calculation": ["Our DFT code, r²SCAN+D4 finite-difference Γ-point phonons with their ground state (3 atoms, 6×6×6 k-mesh): 7 s on 4 vCPUs (Intel Xeon)."]}}